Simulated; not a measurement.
{"formula": "K4P2S6·4H2O", "space_group": "P2_1/c", "property": "lattice thermal conductivity", "of": {"temperature_K": 600}, "method": {"name": "the phonons' Boltzmann equation with three-phonon, four-phonon and isotope scattering, and wave-like tunnelling between branches, on forces from r²SCAN", "program": "The DFT code, phono3py 4.13 and FourPhonon 1.3, with our own scripts for the force constants", "known_error": "In our tests near 300 K, some in PBEsol, crystals that were too anharmonic for this method or had imaginary modes came out at 0.3 to 4 times the measured value."}, "notes": ["The crystal is taken as perfectly ordered, and any mixing of its elements on one kind of site, as in a solid solution, would usually lower the conductivity, and greatly if their masses differ widely.", "An element's sites are numbered in the order in which the structure lists them.", "Wavevectors q are in the reciprocal axes of the conventional cell.", "The remaining notes are on the crystal's structure and ground state.", "The gap in r²SCAN is typically 20 to 30% too narrow, by our tests."], "caution": "Some of these results are doubtful; see the notes after them.", "structure": {"cell": {"a": 7.919, "b": 11.332, "c": 11.64, "beta": 129.11}, "sites": [["K", "4e", -0.0002, 0.2255, 0.4003], ["K", "4e", 0.4806, 0.6514, 0.5303], ["H", "4e", 0.087, 0.004, 0.9153], ["H", "4e", 0.1351, 0.0128, 0.71], ["H", "4e", 0.2312, 0.0536, 0.0765], ["H", "4e", 0.3289, 0.5132, 0.2129], ["P", "4e", 0.3583, 0.5348, 0.8865], ["O", "4e", 0.2165, 0.0517, 0.9865], ["O", "4e", 0.2669, 0.5359, 0.26], ["S", "4e", 0.1603, 0.6236, 0.9109], ["S", "4e", 0.2108, 0.1105, 0.2563], ["S", "4e", 0.4869, 0.6445, 0.8225]], "relaxed_in": "r²SCAN", "starting_structure": "a calculated one from the Materials Project"}, "values": {"conductivity_W_per_m_K": null}, "ground_state": {"method": "r²SCAN", "program": "dft", "energy_above_hull_meV_per_atom": 7, "magnetic_order": "none"}, "notes_on_the_results": {"notes": ["The conductivity isn't settled, since at 600 K the calculated widths of its phonons are on average 40.3% of their frequencies, counting none as over 100%, and we trust this perturbation theory only up to 8%. Without four-phonon scattering, whose calculated rates are unsure once they are so high, the mean width would be 9.9%. The fitted force constants give no imaginary phonon.", "The solution itself came to 1.15 W/(m K), as a mean over directions. That and the figures below may be far off, and count as no values. In our tests, crystals that were too anharmonic mostly came out at 0.4 to 0.9 times their measured conductivities, but CuI at 4 times. The force constants were fitted to the forces in 70 randomly displaced supercells, with Born charges found by perturbation theory with r²SCAN.", "By direction, the solution came to 1.43 W/(m K) along a, 0.86 along b and 1.34 along c, and its principal values are 0.86, 1.14 and 1.45. The lowest lies along b.", "The heat capacity is 1.98 MJ/(m³ K). In displacements as large as classical thermal motion's, the cubic forces are 30% of the harmonic ones. The strongest bonds set that figure, which says little of a loosely held atom. Over all the modes, most of which carry little heat, the phonons' widths are on average 40.3% of their frequencies, and would be 9.9% without four-phonon scattering. Four-phonon collisions make 35% of the scattering of those that carry the heat.", "Half of the heat is carried by phonons below 32 cm⁻¹, and nine tenths below 83, in a spectrum that reaches 3607 and whose widest gap runs from 1647 to 3362. Half is carried by free paths of over 2.9 nm, in modes that hold 0.45% of the heat capacity. Half is carried by phonons that are faster than 2.2 km/s, and half by those that live longer than 1.2 ps. These medians follow whichever modes still carry the heat, so more scattering can raise them.", "By frequency, in steps of 20 cm⁻¹ from zero, the shares of the heat are 17, 50, 17, 6, 3, 2 and 1%, with 4% above 140. By branch, counted from the lowest at each wavevector, the first 6 carry 21, 26, 25, 4, 3 and 2%, and the other 138 together 19%.", "These are the 8 modes with the largest shares of the heat on this mesh of 125 wavevectors, each with its number of equivalent wavevectors, its frequency, speed and lifetime, and their joint share: branch 3 at q = (0, 1/5, 0), ×2, 24 cm⁻¹, 4.0 km/s, 4.7 ps, 6.3%; branch 3 at q = (0, 0, 1/5), ×2, 28 cm⁻¹, 3.5 km/s, 3.5 ps, 5.3%; branch 3 at q = (0, 1/5, 1/5), ×4, 38 cm⁻¹, 3.5 km/s, 1.6 ps, 3.8%; branch 2 at q = (0, 1/5, 1/5), ×4, 23 cm⁻¹, 2.8 km/s, 2.3 ps, 3.4%; branch 1 at q = (0, 1/5, 1/5), ×4, 18 cm⁻¹, 1.9 km/s, 4.0 ps, 2.8%; branch 2 at q = (1/5, 0, −1/5), ×2, 19 cm⁻¹, 2.5 km/s, 3.2 ps, 2.7%; branch 3 at q = (1/5, 1/5, −1/5), ×4, 40 cm⁻¹, 3.3 km/s, 1.1 ps, 2.6%; branch 2 at q = (1/5, 1/5, −1/5), ×4, 26 cm⁻¹, 2.5 km/s, 1.9 ps, 2.6%. The modes nearest Γ also stand for the longer waves that the mesh misses, so their shares, and those of the lowest frequencies, depend on the mesh. The four-phonon rates are sampled at random, so the lifetime and share of a mode that is scattered mostly that way can be far off.", "It would be 9% higher without four-phonon scattering, the same with one isotope of each element, and the same by relaxation times. Tunnelling between modes gives 89% of it, or 1.0 W/(m K), which is left out of the shares of the heat above. Our own correction for the longest sound waves, which phono3py's mesh samples poorly, gives 2% of the conductivity. In grains of 100 nm, whose walls scatter every phonon, it is 1.14 W/(m K), or 99% as much. That includes 1.0 W/(m K) of tunnelling, which was calculated again with the walls' scattering added to the modes' widths. Of the heat in those grains, tunnelling aside, half is carried below 32 cm⁻¹ and nine tenths below 87, and the lowest three branches carry 70%. With tunnelling, the conductivity within such a grain is 1.43 W/(m K) along a, 0.85 along b and 1.33 along c. Tunnelling isn't calculated again for the mean values without four-phonon scattering and with one isotope of each element, but is held at 1.0 W/(m K).", "By the fitted force constants, the lowest optical mode at Γ is 46 cm⁻¹, moving the atoms mostly along c, with 39% of its kinetic energy on S (18% on S2 and 11% on S1), 30% on K (15% on K1 and 15% on K2), 15% on O and 14% on P; and the lowest mode of the waves that double the cell, at q = (0, 1/2, 0), is 25 cm⁻¹, moving the atoms mostly along c, with 39% of its kinetic energy on S (13% on S2 and 13% on S1), 35% on K (19% on K1 and 17% on K2), 13% on O and 11% on P. Under 40 cm⁻¹ the fit can be off by tens of cm⁻¹, and can hide a weak instability. A mode can be low because its atoms are heavy, so these shares needn't show which atom is held most loosely.", "At 600 K its phonons are strongly damped. Heat then also shifts their frequencies, which is left out, and can change the value by a third or more. The widths and the four-phonon share may be too high, and the conductivity too low, since the crystal has stiff bonds, with phonons up to 3607 cm⁻¹, and where such bonds swing, as in a molecular ion, this method can overstate four-phonon scattering. Hydrogen's zero-point motion is large, and its effect on the force constants is left out. In our test, r²SCAN gave LiH 1.5 times its measured conductivity, and NaH 3 times a pressed pellet's.", "A separate calculation of its harmonic spectrum, by frozen waves, found no imaginary mode at its own wavevectors."]}, "run_times": {"this_property": ["Drawing of randomly displaced supercells: 8 s on 4 vCPUs (AMD EPYC).", "r²SCAN single point, 74 runs: from 9 s (144 atoms, 2 k-points) to 96 s (240 atoms, 4 k-points) on 16 vCPUs, summing to 36 min.", "r²SCAN DFPT permittivity and Born charges with their ground state (48 atoms, 12 k-points, further k-points of its own for the field's response): 38 s on 16 vCPUs (Intel Xeon).", "phono3py and FourPhonon, phonon Boltzmann transport with three-phonon scattering and randomly sampled four-phonon processes, after a fit of force constants to given forces (48 atoms, 125 three-phonon q-points): 22 min on 16 vCPUs (AMD EPYC).", "Together these used 16 vCPU-hours."]}}